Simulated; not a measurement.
{"formula": "LaIrSn", "space_group": "Pnma", "property": "relaxed structure and formation energy", "method": {"name": "r²SCAN", "program": "our DFT code", "known_error": "On alloys and other crystals with few anions or none in our tests, it missed measured formation enthalpies by 0.05 eV per atom and volumes by 1.5% on average. Its competing phases and elements may have used any of our builds. Put on one zero, their energies agreed within 0.13 meV per atom in nine of ten, but about one magnetic run in fifty ended in another state."}, "notes": ["A learned potential took the relaxation's first steps, and DFT finished it. No distortion of lower symmetry was looked for, except any that an order of spins or orbitals brings, so the crystal may be unstable against one.", "The values with spin–orbit coupling rest on a further run, with no atom moved. All the others leave it out. In our tests on six compounds, our DFT code and VASP differed by 0.01 eV per atom on average in the coupling's effect on the formation energy.", "The hull is built from a list of measured and predicted phases of these elements, in the same method. Most of those were relaxed by a learned potential and then loosely by DFT, which in a few left the potential's cell as it was.", "In our tests the cohesive energies of 22 transition metals missed by 0.4 eV per atom on average, and a compound carries its elements' errors in proportion.", "The states at the Fermi level are averaged over about 0.1 eV.", "The formation energy is relative to double hcp La, fcc Ir and grey Sn.", "r²SCAN puts grey tin, the reference for Sn, about 0.1 eV per atom too far below white tin, the metal (against the real difference in Mehl et al., arXiv:2010.07168). So a metal's formation energy can be about 0.1 eV too high for each Sn atom, as our fit to measured intermetallics also finds, with a wide scatter. That changes its energy above the hull only where elemental Sn is a competing phase."], "values": {"formation_energy_eV_per_atom": -0.868, "energy_above_hull_meV_per_atom": 15, "cohesive_energy_eV_per_atom": 5.64, "band_gap_eV": 0.0, "states_at_fermi_level_per_eV_per_atom": 0.53, "unenhanced_sommerfeld_coefficient_mJ_per_K2_per_mol_of_atoms": 1.25, "density_g_per_cm3": 10.71, "volume_Å3_per_atom": 23.26, "magnetic_order": "none", "formation_energy_with_spin_orbit_eV_per_atom": -0.856, "band_gap_with_spin_orbit_eV": 0.0, "states_at_fermi_level_with_spin_orbit_per_eV_per_atom": 0.56, "dimensions_of_bonding": 3, "is_polar": false, "nearest_neighbours_Å": {"Ir–Sn": 2.76, "La–Ir": 2.93}, "neighbours": {"La": "5 Ir (1 at 2.93, 2 at 3.22 and 2 at 3.33 Å), 6 Sn at 3.28 to 3.48 Å and 4 La (2 at 3.78 and 2 at 3.86 Å)", "Ir": "4 Sn (1 at 2.76, 1 at 2.79 and 2 at 2.80 Å) and 5 La (1 at 2.93, 2 at 3.22 and 2 at 3.33 Å)", "Sn": "4 Ir (1 at 2.76, 1 at 2.79 and 2 at 2.80 Å), 6 La at 3.28 to 3.48 Å and 2 Sn at 3.45 Å"}, "lowest_mixture_of_other_formulas": [{"formula": "La2Ir2Sn", "space_group": "C2/c", "share_of_atoms": 0.556, "formation_energy_eV_per_atom": -0.865, "structure_is_from": "OQMD"}, {"formula": "LaIrSn2", "space_group": "Cmcm", "share_of_atoms": 0.444, "formation_energy_eV_per_atom": -0.779, "structure_is_by_analogy": true}], "energy_above_that_mixture_meV_per_atom": -42}, "structure": {"cell": {"a": 7.385, "b": 4.68, "c": 8.076}, "sites": [["La", "4c", 0.0341, 0.25, 0.1809], ["Ir", "4c", 0.2766, 0.25, 0.8943], ["Sn", "4c", 0.1522, 0.25, 0.5725]], "relaxed_in": "r²SCAN", "before_relaxation": {"source": "a calculated one from the Alexandria database", "space_group": "Pnma", "cell": {"a": 7.367, "b": 4.665, "c": 8.186}, "sites": [["La", "4c", 0.0313, 0.25, 0.1827], ["Ir", "4c", 0.2723, 0.25, 0.8941], ["Sn", "4c", 0.1531, 0.25, 0.5721]]}}, "notes_on_the_results": {"notes": ["The crystal lies 15 meV per atom above another structure of this formula, one from the Materials Project in space group P-62m. That structure has a formation energy of −0.883 eV per atom and 23.0 Å³ per atom, and is listed with 9 atoms in its primitive cell. On its own mesh of k-points, that structure's gap is zero in r²SCAN.", "The relaxed crystal is itself among the listed phases, one built by analogy with a form of YIrSn.", "No lower state came from starting with parallel or opposed spins."]}, "run_times": {"relaxation_and_ground_state": ["The learned potential PET-MAD, first guess at the structure, which DFT may not use (12 atoms): 7 s on 4 vCPUs (AMD EPYC).", "Our DFT code, r²SCAN single point, 7 runs (12 atoms): from 16 s (45 k-points, spin-polarised) to 43 s (128 k-points, spin-polarised, light settings) on 4 vCPUs (Intel Xeon), summing to 3.5 min.", "Our DFT code, r²SCAN single point, 4 runs: from 13 s (12 atoms, 320 k-points) to 31 s (24 atoms, 64 k-points, spin-polarised, light settings) on 16 vCPUs (Intel Xeon), summing to 86 s.", "Our DFT code, r²SCAN relaxation, 2 runs (12 atoms, 5 steps): 13 s (144 k-points) and 30 s (320 k-points) on 16 vCPUs (Intel Xeon).", "Our DFT code, r²SCAN single point with band energies (12 atoms, 168 k-points, bands at 170 k-points): 13 s on 16 vCPUs (Intel Xeon).", "Our DFT code, r²SCAN single point with density of states (12 atoms, 72 k-points, 576-point k-mesh for the density of states): 17 s on 16 vCPUs (Intel Xeon).", "Our DFT code, r²SCAN+SOC single point with density of states (12 atoms, 72 k-points, 576-point k-mesh for the density of states): 52 s on 16 vCPUs (Intel Xeon).", "Together these used 71 vCPU-minutes."]}}